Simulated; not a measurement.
{"formula": "W2Co3Ir3", "space_group": "Pm", "property": "altermagnetism and spin splitting", "method": {"name": "r²SCAN", "program": "dft", "known_error": "Its classing of a given order agreed with a second analysis for all 137 antiferromagnets in our tests, so it is as sure as the calculated order and structure."}, "notes": ["The values leave out spin–orbit coupling.", "The remaining notes are on the crystal's structure and ground state.", "r²SCAN puts the magnetic metals Cr, Fe and Co too low in energy beside many of their compounds, so one that has been made can seem unstable, most of all where that element is among its competing phases.", "r²SCAN can give a metal moments that are too large, or that the real one lacks, and can choose the wrong order."], "caution": "The crystal's structure or ground state is in some doubt; see the notes after the results.", "values": {"is_altermagnet": false, "largest_spin_moment_within_a_sphere_μB": 1.49}, "structure": {"cell": {"a": 5.32, "b": 4.275, "c": 5.335, "beta": 119.46}, "sites": [["W", "1a", 0, 0, 0], ["W", "1b", 0.3229, 0.5, 0.6617], ["Co", "1a", 0.4804, 0, 0.9881], ["Co", "1a", 0.991, 0, 0.496], ["Co", "1b", 0.328, 0.5, 0.1523], ["Ir", "1a", 0.4844, 0, 0.4819], ["Ir", "1b", 0.82, 0.5, 0.1598], ["Ir", "1b", 0.8375, 0.5, 0.6591]], "relaxed_in": "r²SCAN", "starting_structure": "a calculated one from the Open Quantum Materials Database"}, "ground_state": {"method": "r²SCAN", "program": "dft", "energy_above_hull_meV_per_atom": 50, "magnetic_order": "antiferromagnetic", "kind_of_order_is_decided_in_this_method": false}, "notes_on_the_results": {"notes": ["In the calculated order, spins are parallel out to 3.74 Å, and opposed in all of the Co2–Co3 pairs at 3.79 Å and in none of the Co1–Co1 pairs at 4.28 Å. An element's sites are numbered as they come in the structure. The real crystal's pattern can be another.", "It isn't an altermagnet, since a translation takes one spin's atoms to the other's, which makes the two spins' bands the same at every k-point. None of the orders that were searched is one.", "The remaining notes are on the crystal's structure and ground state.", "The magnetic order is undecided, since the lowest states are too close to rank with confidence."]}}